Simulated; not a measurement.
{"formula": "RbCe2Se6", "space_group": "Immm", "property": "plasma frequency and Fermi velocity", "method": {"name": "r²SCAN+rVV10", "program": "The DFT code and BoltzTraP2 26.3.1", "known_error": "In our tests on 28 metals, its plasma frequencies missed the measured ones by 13% in the median and were mostly too high, most of all in the magnets Fe and FeSn, at 1.7 and 2.6 times the measured."}, "notes": ["BoltzTraP2 interpolated the bands from 1079 irreducible k-points. The sums over the Fermi surface are at 300 K, without spin–orbit coupling. The plasma frequency is Drude's, unscreened. All electrons are taken to have one mean free path λ, which isn't calculated. Correlations that make electrons heavier are left out.", "These are the figures of the magnetic order that is given, and can change much with that order.", "Where Ce's 4f states lie at the Fermi level, their correlation can make the real velocity and plasma frequency far lower.", "The remaining notes are on the crystal's structure and ground state.", "r²SCAN leaves the 4f electron of trivalent Ce at the Fermi level, which can make an insulator a metal. A partly filled 4f shell has several states in r²SCAN, and a calculation can end in one that is up to 0.1 eV per atom above the lowest.", "r²SCAN+rVV10 can give a metal moments that are too large, or that the real one lacks, and can choose the wrong order."], "caution": "Some of these results are doubtful; see the notes after them.", "structure": {"cell": {"a": 4.221, "b": 5.728, "c": 21.9}, "sites": [["Rb", "2a", 0, 0, 0], ["Ce", "4j", 0.5, 0, 0.315], ["Se", "4i", 0, 0, 0.2223], ["Se", "8l", 0, 0.2061, 0.3967]], "relaxed_in": "r²SCAN+rVV10", "starting_structure": "a calculated one, made by putting other elements into a structure from the Materials Project or the Crystallography Open Database and relaxing it with the learned potential PET-OMat"}, "values": {"plasma_frequency_eV": 0.53, "rms_fermi_velocity_1e5_m_per_s": 0.66, "resistivity_times_mean_free_path_1e-16_ohm_m2": 124, "lowest_plasma_frequency_eV": 0.05, "highest_plasma_frequency_eV": 0.9, "resistivity_times_mean_free_path_along_best_axis_1e-16_ohm_m2": 43.2, "resistivity_times_mean_free_path_along_worst_axis_1e-16_ohm_m2": null, "spin_polarisation_of_current_percent": 100}, "ground_state": {"method": "r²SCAN+rVV10", "program": "dft", "energy_above_hull_meV_per_atom": 0, "magnetic_order": "ferromagnetic", "kind_of_order_is_decided_in_this_method": false}, "notes_on_the_results": {"notes": ["The plasma frequency is 0.90 eV along a, 0.17 along b and 0.05 along c, with a root mean square of 0.53.", "The resistivity times λ is 43.2 × 10⁻¹⁶ Ω m² along a, 1100 along b and 8500 along c, with a harmonic mean of 124. A product of over 999 isn't given as a value, since it is only rough, and the k-mesh's noise can make it far too low.", "The mean plasma frequency is 0.53 eV for the majority spin and 0.00 eV for the minority spin, which add in squares. In these sums the two spins have 0.71 and 0.00 states per eV and atom. With one relaxation time, the current's spin polarisation is 100%, in favour of the majority spin.", "A plasma frequency under 0.2 eV may be mostly the k-mesh's noise.", "The remaining notes are on the crystal's structure and ground state.", "The magnetic order is undecided, since the lowest states are too close to rank with confidence.", "In its magnetic order, a distortion shifts atoms by up to 0.02 Å, which is averaged out in the structure that is given.", "The search for the ground state has two passes, and its times and messages cover both. That descent is used where it ends clearly lower. The competing phases had no such descent, so a magnetic one may have a lower state too, which would raise the crystal against it.", "The filling of the orbitals can lower the symmetry, and so split sites and k-points that would be equivalent. The space group, polarity and names of k-points here are those of the structure with any slight distortion averaged out. To within 0.01 Å, the relaxed atoms themselves have the space group P-1."]}, "run_times": {"this_property": ["r²SCAN+rVV10 single point with band energies, 6 runs (9 atoms, 384 k-points, spin-polarised): from 83 s (bands at 320 k-points) to 11 min (bands at 540 k-points) on 16 vCPUs (Intel Xeon), summing to 21 min.", "BoltzTraP2, band interpolation and Boltzmann transport, 3 runs (9 atoms, 4 bands): from 3 s (163 irreducible k-points) to 6 s (1,079 irreducible k-points) on 4 vCPUs (AMD EPYC), summing to 13 s.", "Together these used 5.5 vCPU-hours."]}}